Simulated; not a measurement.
{"defect": "interstitial O", "stack": "amorphous HfO₂ between TiN(001) electrodes", "series": ["Interstitial O, in a stack of amorphous HfO₂ between TiN(001) electrodes, by its depth", "Interstitial O at the interface, for amorphous HfO₂ between electrodes, by the electrode", "Interstitials at interface 2, in a stack of amorphous HfO₂ between TiN(001) electrodes, by the element"], "model": "The clean cell has 289 atoms and an area of 116 Å², with sides of 10.8 and 10.8 Å. It repeats the electrode and the oxide with no vacuum, so it's a shorted capacitor with two interfaces, whose outer planes of metal are 18.8 Å apart. The electrode is 5 atomic planes of rock-salt TiN(001). It has r²SCAN's lattice. The oxide has its exact formula, with no further oxygen for the electrode. So thin a glass lies partly in layers along the electrodes. The learned potential PET-MAD melted the oxide and cooled it over 19 ps to its bulk's density, with springs that kept the electrode whole and the layers from mixing. r²SCAN took the lowest of 3 such stacks, tried 14 local disturbances on it (none of the last round lowered it by over 0.06 eV), and relaxed its atoms and period. It is one model, and a real interface has many structures. A barrier comes from a straight line through the oxide's inner potentials, extended towards the metal, though in a glass they can bend. ", "method": "Plane-wave PAW DFT, with waves that fade out about a cutoff of 510 eV and end at 561, a shifted 2×2×1 k-mesh and 0.2 eV of Gaussian smearing, extrapolated to none. The meta-GGA r²SCAN relaxed all the atoms. The screened hybrid HSE06, the meta-GGA LAK and the GGA PBEsol are single points on its structures. Each functional's last run had a search for lower electronic states, and a free spin unless a note says otherwise. A hybrid gives the oxide the widest gap of these, and is the least suited to the metal. The learned potential PET-MAD tried it in 14 voids of this region, and relaxed 29 more starts around the best. r²SCAN relaxed 3 of the resulting forms. Before r²SCAN's lowest form was chosen, another learned potential relaxed 64 distortions of the best so far, and r²SCAN relaxed 1 of the new forms that it gave. The lattice is the clean stack's. Every formation energy includes r²SCAN's step to a 4×4×1 mesh, which is −0.03 eV. The oxide's band edges are its bulk's in the same functional, lined up by the potential at its inner atoms. A glass's lie in the tails of its bands. The cell is neutral, so any charge on the defect comes from the electrodes, whose Fermi level sets it. Every value is for this cell's 8.6 × 10¹³ defects per cm², with no correction to a lone defect. Inside the oxide that density favours smaller charges, lowers a positive defect's levels and raises a negative one's. No value has vibrations or temperature.", "known_errors": "Against 10 measured barriers for electrons, in stacks with stoichiometric interfaces, HSE06 was 1.34 eV off on average (42% of their size), mostly too low. That failed our check, as it did no better between like cases than predicting no change. Against 8 measured barriers for electrons, in stacks with oxidised interfaces, HSE06 was 0.80 eV off on average (25% of their size), mostly too low. That failed our check, as it did no better between like cases than predicting no change. A defect's shift of the barrier had the measured sign in 9 of 9 cases in HSE06, as a median over sites, though 7 of those medians were under 0.1 eV. No formation energy or size of a shift was checked. Where this model's barriers differ from a real gate's, a defect inside the oxide can take another charge there, and its energy differs by about its charge times that. In r²SCAN, doubling the cell's area (at one k-point) lowered the formation energies of charged defects inside the oxide by 0.07 to 0.21 eV in HfO₂ (four cases, averaging 3.5% of their mean size) and by 0.4 to 0.5 eV in SiO₂ (three, 23%). It moved two in amorphous Al₂O₃ by −0.1 and +0.7 eV, the second of which had rebuilt the small cell's glass, and two at an interface by up to 0.06 eV. A harder search, from other random starts, agreed within 0.02 eV in 22 of 23 sampled cases, and lowered one O vacancy in a glass by 1.4 eV (23%). Both used only PET-MAD. Further starts from another learned potential lowered 5 of 50 cases by over 0.1 eV, by a median of 0.4 eV (19%) and up to 4.8, and the method says whether this case had those. No search annealed, so a lower form can still be missed, above all in a glass.", "notes": ["In r²SCAN the bonding also changed over 5 Å from the defect (O146–Hf147), which is particular to this model, and the bands' shifts include that dipole. Atoms there moved by up to 0.8 Å, so in another cell the energy could differ by half an eV or more."], "conventions": "A formation energy exchanges atoms with O₂ molecules. Edges and peaks count from the Fermi level, and the near atoms' places from the defect, with z rising through the oxide from interface 1 to 2. The barrier runs from the Fermi level to the oxide's conduction edge. The bands' shift fades towards a far electrode because the two are shorted. The barrier's shift follows that of the bands back to the nearer interface, and a positive one raises the electrode's effective work function. A peak is one in the density of Kohn–Sham states on the oxide's atoms near the defect, between −5 and +2.8 eV, and isn't a charge transition level. An orbital of both spins that lay wholly on those atoms would count as two states.", "formation_energy_eV": {"HSE06": -4.48, "LAK": -4.94, "r²SCAN": -4.78, "PBEsol": -4.3}, "shift_of_that_barrier_eV": {"HSE06": 0.54, "LAK": 0.51, "r²SCAN": 0.49, "PBEsol": 0.44}, "agreement_of_the_functionals": {"formation_energy": "the same sign in all, with a spread of 0.64 eV, or 14% of its mean size", "shift_of_the_barrier": "the same sign in all, with a spread of 0.10 eV, or 20% of its mean size"}, "relaxed_structure": {"r²SCAN": {"bonds_angstrom": {"O290": {"Hf225": 1.95, "Ti26": 2.01, "Hf167": 2.03}}, "new_bonds_between_host_atoms_angstrom": {"O146–Hf147": 2.49, "Hf164–O166": 1.99, "O166–Hf233": 2.09}, "broken_bonds_angstrom": {"Ti26–O166": 4.33, "O146–Hf164": 3.08, "O166–Hf167": 3.48}, "largest_move_of_a_host_atom_angstrom": {"within 5 Å": 2.46, "beyond": 0.85}, "near_atoms_angstrom": {"O290": [0.0, 0.0, 0.0], "Hf225": [-1.88, -0.05, -0.52], "Ti26": [-0.1, 0.16, 2.0], "Hf167": [1.93, 0.5, -0.37], "O210": [1.29, 0.26, -2.3], "O166": [-0.97, 1.44, -2.04], "N23": [1.97, 0.55, 1.84], "N11": [0.31, -1.94, 1.97], "N1": [-2.2, -0.21, 1.77], "O273": [1.57, 2.53, -0.16], "O283": [-1.97, -2.23, -0.33], "N7": [-0.54, 2.23, 1.96], "O157": [2.63, -1.53, -0.3], "O211": [-2.76, 1.85, -0.21], "Ti15": [2.4, -1.55, 1.96], "O170": [-2.5, -0.56, -2.35], "Ti5": [-1.8, -2.25, 1.97]}}}, "other_minima_without_the_electronic_search": {"r²SCAN": [{"eV_higher": 0.83, "bonded_to": "two Hf and one Ti"}, {"eV_higher": 1.08, "bonded_to": "two Hf and one Ti"}]}, "electrons": {"HSE06": {"oxide_edges_nearest_the_defect_in_the_clean_stack_eV": {"valence": -4.55}, "those_edges_as_the_layer_of_defects_shifts_them_eV": {"valence": -4.14, "conduction": 1.42}, "peaks_that_it_adds_in_that_gap": "none found", "bader_electrons_gained_by_the_electrode": -0.86, "bader_charges": {"O290": -1.32, "Hf225": 2.7, "Ti26": 1.94, "Hf167": 2.7}, "their_changes_from_the_clean_stack": {"Hf225": 0.13, "Ti26": 0.06, "Hf167": 0.03}, "spin_on_the_near_atoms_muB": 0.0, "shift_of_the_oxide's_bands_eV_by_distance_from_that_interface": {"5 Å": 0.41, "7 Å": 0.37, "10 Å": 0.33, "12 Å": 0.24, "15 Å": 0.16}}, "LAK": {"oxide_edges_nearest_the_defect_in_the_clean_stack_eV": {"valence": -3.86}, "those_edges_as_the_layer_of_defects_shifts_them_eV": {"valence": -3.46, "conduction": 1.12}, "peaks_that_it_adds_in_that_gap": "none found", "bader_electrons_gained_by_the_electrode": -0.86, "bader_charges": {"O290": -1.32, "Hf225": 2.71, "Ti26": 1.95, "Hf167": 2.72}, "their_changes_from_the_clean_stack": {"Hf225": 0.11, "Ti26": 0.05, "Hf167": 0.03}, "spin_on_the_near_atoms_muB": 0.0, "shift_of_the_oxide's_bands_eV_by_distance_from_that_interface": {"5 Å": 0.39, "7 Å": 0.36, "10 Å": 0.33, "12 Å": 0.24, "15 Å": 0.16}}, "r²SCAN": {"oxide_edges_nearest_the_defect_in_the_clean_stack_eV": {"valence": -3.7}, "those_edges_as_the_layer_of_defects_shifts_them_eV": {"valence": -3.31, "conduction": 1.13}, "peaks_that_it_adds_in_that_gap": "none found", "bader_electrons_gained_by_the_electrode": -0.82, "bader_charges": {"O290": -1.3, "Hf225": 2.66, "Ti26": 1.89, "Hf167": 2.66}, "their_changes_from_the_clean_stack": {"Hf225": 0.12, "Ti26": 0.05, "Hf167": 0.03}, "spin_on_the_near_atoms_muB": 0.0, "shift_of_the_oxide's_bands_eV_by_distance_from_that_interface": {"5 Å": 0.38, "7 Å": 0.34, "10 Å": 0.31, "12 Å": 0.23, "15 Å": 0.15}}, "PBEsol": {"oxide_edges_nearest_the_defect_in_the_clean_stack_eV": {"valence": -3.23}, "those_edges_as_the_layer_of_defects_shifts_them_eV": {"valence": -2.88}, "peaks_that_it_adds_in_that_gap": "none found", "bader_electrons_gained_by_the_electrode": -0.77, "bader_charges": {"O290": -1.24, "Hf225": 2.54, "Ti26": 1.78, "Hf167": 2.54}, "their_changes_from_the_clean_stack": {"Hf225": 0.13, "Ti26": 0.05, "Hf167": 0.03}, "spin_on_the_near_atoms_muB": 0.0, "shift_of_the_oxide's_bands_eV_by_distance_from_that_interface": {"5 Å": 0.34, "7 Å": 0.3, "10 Å": 0.28, "12 Å": 0.21, "15 Å": 0.14}}}, "run_times": ["survey of an interstitial's places with the learned potential PET-MAD (290 atoms): 164 s on 16 vCPUs (Intel Xeon).", "search of the defect's forms with the learned potential PET-MAD (290 atoms): 269 s on 16 vCPUs (Intel Xeon).", "relaxation with r²SCAN, 6 runs (289 to 290 atoms): 139 to 631 s each on 16 vCPUs (AMD EPYC).", "single point with r²SCAN, 4 runs (289 to 290 atoms): 343 to 801 s each on 32 vCPUs (AMD EPYC).", "relaxations with a learned potential, and not DFT (290 atoms): 16 s on one shared H100.", "single point with HSE06, 2 runs (289 to 290 atoms): 304 to 378 s each on one H200.", "single point with LAK, 2 runs (289 to 290 atoms): 721 to 887 s each on 32 vCPUs (AMD EPYC).", "single point with PBEsol, 2 runs (289 to 290 atoms): 436 to 630 s each on 32 vCPUs (AMD EPYC)."]}